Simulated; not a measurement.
{"formula": "Ba4As2P", "space_group": "I-42d", "property": "orbital make-up of the electronic states", "method": {"name": "r²SCAN+rVV10, with Löwdin's projections of the states", "program": "our DFT code", "known_error": "In our tests on 61 crystals, our DFT code and VASP agreed within 0.05 eV on a centre and 1 point on a share nine times in ten, but another choice of orbitals often changes a share by 10 to 60% of itself, and typically moves a centre by 0.1 eV, or by 0.3 for an early metal's d and 0.7 for a metal's p."}, "notes": ["Our DFT code projects the states on free atoms' orbitals, made orthogonal by Löwdin's method, and our own script averages over energy, so counts and shares are approximate.", "A shell's centre is the mean energy of the middle 80% of its filled states, over all its element's atoms, and its marks are the means around their 10% and 90% points. Its count includes its share of the bonds, so a formally empty shell has one too.", "Energies are from the Fermi level, and states are counted down to −17 eV. A shell may have gaps between its marks, so its centre is a mean and needn't be a level. Weight in a distant band can pull a mark far out, and the centre too.", "Densities of states are of both spins, and are converged to about 5%, except beside narrow peaks and in dips. Those at the Fermi level are averaged over about 0.1 eV, so beside a steep edge they take in its tail.", "The rest of the states lies in shells that aren't named, such as most elements' outer s, or in no orbital, as between the atoms. Most metals' empty p shells aren't projected on, so their neighbours' counts and shares take in part of that weight.", "The empty d shell of Ba is projected on for the shares, and not for the counts.", "The d shell of Ba is wide enough to take in part of the neighbours' states, so its weight at the Fermi level can be too high.", "These states are calculated without spin–orbit coupling, which would split Ba 5p."], "caution": "The crystal's structure or ground state is in some doubt; see the notes after the results.", "values": {"filled_shells": {"Ba 5p": {"electrons_per_atom": 6.0, "centre_eV": -12.83, "lower_mark_eV": -13.3, "upper_mark_eV": -12.3}, "As 4s": {"electrons_per_atom": 1.8, "centre_eV": -8.79, "lower_mark_eV": -9.9, "upper_mark_eV": -8.6}, "As 4p": {"electrons_per_atom": 4.8, "centre_eV": -0.75, "lower_mark_eV": -1.6, "upper_mark_eV": -0.2}, "P 3p": {"electrons_per_atom": 4.8, "centre_eV": -0.71, "lower_mark_eV": -1.5, "upper_mark_eV": -0.2}}, "states_at_the_fermi_level_per_eV_per_atom": 1.06, "mean_states_per_eV_per_atom_in_ranges_from_the_fermi_level": {"−1.5 to 0 eV": 1.43, "−0.3 to 0 eV": 1.53, "0 to 0.3 eV": 0.47, "0 to 1.5 eV": 0.096}, "shares_at_the_fermi_level_percent": {"As 4p": 54, "P 3p": 24, "Ba 5d": 17, "the rest": 5}, "states_at_the_fermi_level_per_eV_per_atom_of_its_element": {"Ba 5d": 0.31, "As 4s": 0.008, "As 4p": 2.02, "P 3p": 1.8}}, "structure": {"cell": {"a": 9.837, "c": 9.874}, "sites": [["Ba", "16e", 0.07, 0.181, 0.3014], ["As", "8d", 0.376, 0.25, 0.125], ["P", "4a", 0, 0, 0]], "relaxed_in": "r²SCAN+rVV10", "starting_structure": "a calculated one from the Alexandria database"}, "ground_state": {"method": "r²SCAN+rVV10", "program": "our DFT code", "energy_above_hull_meV_per_atom": 53, "magnetic_order": "ferromagnetic", "kind_of_order_is_decided_in_this_method": false}, "notes_on_the_results": {"notes": ["Within 1.5 eV of the Fermi level the density of states, per eV and atom and averaged over about 0.1 eV, is highest (2.06) at −0.75 eV. It stays above half of that from −1.03 to +0.03 eV. Within 1.5 eV of the Fermi level it is lowest (0.000) at +1.05 eV.", "The remaining notes are on the crystal's structure and ground state.", "DFT often gives a metal weak moments that the real one lacks, so this one's may not be real."]}, "run_times": {"this_property": ["Our DFT code, r²SCAN+rVV10 single point with density of states, 2 runs (14 atoms, 5×5×5 k-mesh, 10×10×10 k-mesh for the density of states, spin-polarised): 2.9 to 3.3 min each on 16 vCPUs (AMD EPYC).", "Of these, the runs added for the analysis of the shells (methods run: r²SCAN+rVV10) used 52 vCPU-minutes.", "Of these, the runs added for the analysis of the Fermi level (methods run: r²SCAN+rVV10) used 46 vCPU-minutes.", "A calculation may also rest on runs that weren't added for it."]}}